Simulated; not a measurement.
{"formula": "Li2PbGeS4", "space_group": "I-42m", "property": "the gap in a hybrid that is tuned to an exact condition in this crystal", "method": {"name": "an optimally tuned hybrid, starting from the crystal as relaxed in r²SCAN", "program": "Our DFT code; Quantum ESPRESSO 7.5 and the patched development version 8.0dev_s227 for the tuning; Wannier90 4.0.3", "run_in": "an optimally tuned hybrid with spin–orbit coupling", "in_general": "It is a PBE-based variant of Wing et al.'s hybrid (arXiv:2012.03278). Exact exchange has a share 1/ε∞ at long range. At short range it is tuned until removing an electron from a valence Wannier function costs its level's depth. Elements beyond Ni bring spin–orbit coupling. On 16 simple solids' measured cells, ours missed measured gaps by 0.13 eV on average, 0.4 at worst, allowing for omitted zero-point motion. Quantum ESPRESSO gives the energies, Wannier90 the function, pydefect the images' term and our DFT code the bands. Our own scripts find the share and the function's level and spread, and take spin–orbit coupling and off-mesh edges from a simpler hybrid.", "caveats": ["With r²SCAN's permittivity in place of a hybrid's, this version's gaps lay 0.1 eV under the published method's on average in 16 solids, and 0.3 eV under at most."]}, "notes": ["The crystal as relaxed in r²SCAN was calculated, with no atom moved, in a hybrid based on PBE whose share of exact exchange changes smoothly with the distance between electrons, from one value to another, and is half-way at 1.3 Å. That distance, set by a range parameter of 0.2 per bohr, is held fixed. Quantum ESPRESSO and Wannier90 tuned the share, and our DFT code gave the bands.", "None of the solids behind this hybrid's stated error has an element beyond Ba, so its error here may be larger."], "values": {"band_gap_by_the_optimally_tuned_hybrid_in_eV": 2.44, "excess_of_the_least_direct_gap_over_the_band_gap_by_the_optimally_tuned_hybrid_in_eV": 0.05, "tuned_share_of_exact_exchange_at_short_range_in_%": 27.1, "spread_of_the_Wannier_function_that_it's_tuned_on_in_Å²": 3.52}, "structure": {"cell": {"a": 6.523, "c": 7.871}, "sites": [["Li", "4d", 0, 0.5, 0.25], ["Pb", "2a", 0, 0, 0], ["Ge", "2b", 0, 0, 0.5], ["S", "8i", 0.197, 0.197, 0.3388]], "relaxed_in": "r²SCAN", "starting_structure": "a measured one from the Crystallography Open Database"}, "notes_on_the_results": {"notes": ["At long range the share is 14.9%, the inverse of the electronic permittivity, which by perturbation theory in r²SCAN is 6.70, the mean of the principal values 6.68, 6.68 and 6.74.", "The share at short range was tuned on a Wannier function of the topmost isolated valence bands (11 per formula unit). Of the functions nearest to S, which make up 97% of the levels near the valence top, it had the highest mean level in a first trial. Its centre is at S, and its spread is 3.52 Å².", "In exact theory, taking an electron out of the highest filled level costs just that level's depth. A solid's bands are too spread out to show whether a hybrid obeys this, so it is asked of the function. In a cell of 48 atoms, with 0.31 eV added for the hole's periodic images, taking the electron out cost 0.02 eV more than the depth at a share of 26%, and 0.05 eV less than the depth at a share of 30%. A straight line through those gives the tuned share, 27.1%. An error of a tenth in the images' term would move that by 1.6 points.", "Band gap in the tuned hybrid, with spin–orbit coupling: 2.44 eV, indirect, from the zone-boundary point k = (0.5, 0, 0.5) to a point near k = (0.75, 0, 0). The least direct gap is 2.49 eV, at a point near k = (0.75, 0, 0). Without the coupling the band gap is 3.36 eV. Here k is in the reciprocal axes of the conventional cell."]}, "run_times": {"this_calculation": ["Our DFT code, r²SCAN DFPT permittivity and Born charges with their ground state (8 atoms, 5×5×5 k-mesh, 6×6×6 k-mesh for the field's response in a reduced basis): 1.7 min on 16 vCPUs (AMD EPYC).", "pydefect, image-charge correction: 1 s on 4 vCPUs (Intel Xeon).", "Our DFT code, PBE-based global hybrid single point with band energies (8 atoms, 75 k-points, bands at 9 k-points): 48 s on 16 vCPUs (Intel Xeon).", "Our DFT code, range-separated hybrid single point (8 atoms, 75 k-points): 16 s on 16 vCPUs (Intel Xeon).", "Our DFT code, PBE-based global hybrid+SOC single point with band energies (8 atoms, 75 k-points, bands at 3 k-points): 2.9 min on 16 vCPUs (Intel Xeon)."]}}